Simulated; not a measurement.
{"formula": "NaSrRhH6", "space_group": "F-43m", "property": "band gap under pressure", "method": {"name": "r²SCAN, from cells of slightly less and more volume with the shape and atoms relaxed, at 0 K", "program": "dft", "known_error": "In our tests of r²SCAN on nine mostly stiff crystals without moments, the gap's dE/d ln V was on average 1.0 eV from the measured one and its dE/dP 7 meV per GPa, though a soft crystal's error per GPa can be many times that."}, "notes": ["The remaining notes are on the crystal's structure and ground state.", "The gap in r²SCAN is typically 20 to 30% too narrow, by our tests."], "caution": "Some of these results are doubtful; see the notes after them.", "structure": {"cell": {"a": 7.435}, "sites": [["Na", "4a", 0, 0, 0], ["Sr", "4b", 0.5, 0.5, 0.5], ["Rh", "4c", 0.25, 0.25, 0.25], ["H", "24g", 0.0272, 0.25, 0.25]], "relaxed_in": "r²SCAN", "starting_structure": "a calculated one, made by putting other elements into a structure from the Materials Project or the Crystallography Open Database and relaxing it with the learned potential PET-OMat"}, "values": {"gap_slope_with_pressure_meV_per_GPa": 11.0, "gap_slope_with_log_volume_eV": -0.44, "least_direct_gap_slope_with_log_volume_eV": -0.48, "hydrostatic_bulk_modulus_GPa": 39.8}, "ground_state": {"method": "r²SCAN", "program": "dft", "energy_above_hull_meV_per_atom": 0, "band_gap_eV": 3.5, "magnetic_order": "none"}, "notes_on_the_results": {"notes": ["With 2% less and more volume (steps of 0.02 in ln V), and the shape and atoms relaxed, the pressure changes by +0.83 and −0.77 GPa, which is a bulk modulus of 39.8 GPa.", "The r²SCAN gap changes by +8 meV when squeezed and by −9 meV when stretched, so dE/d ln V is −0.44 eV and dE/dP is 11.0 meV per GPa.", "The least direct gap changes by +9 meV when squeezed and by −10 meV when stretched, so its dE/d ln V is −0.48 eV and its dE/dP is 12.1 meV per GPa.", "A slope of under 1 eV in the volume is within the method's error, so even its sign is unsure."]}, "run_times": {"this_property": ["r²SCAN relaxation in a fixed cell, 3 runs (9 atoms, 7×7×7 k-mesh, 3 steps): 12 to 13 s each on 4 vCPUs (Intel Xeon), summing to 38 s.", "r²SCAN single point with band energies, 3 runs (9 atoms, 5×5×5 k-mesh, bands at 23 k-points): 5 to 7 s each on 4 vCPUs (Intel Xeon), summing to 19 s.", "Together these used 3.8 vCPU-minutes."]}}